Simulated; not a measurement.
{"what": "The least recoil energy that knocks HfBr off a surface, as in sputtering and in the ion step of plasma atomic layer etching", "surface": "amorphous HfO₂ with 6.7 OH per nm², then modified (OH replaced by Br: 1 in the cell, or 0.8 per nm²)", "kick": "It's given to the group HfBr, led by its Hf, along the outward normal. All its atoms get the same velocity, whereas a real collision usually hits one. Of a recoil of the Hf alone, only 69% would be the motion of the group as a whole, so its threshold could be quite different.", "series": "Other records change the material, its ending, the modifier, its coverage, the kicked atoms or the angle.", "method": "Born–Oppenheimer molecular dynamics in plane-wave PAW DFT, with r²SCAN in VASP, a cutoff of 400 eV and no dipole correction. It has Γ alone, Gaussian smearing of 0.08 eV, whose free energy it follows, and the PAW files Br, H, Hf_pv and O.", "search": "The kicked atoms are given one common velocity, and the rest start still, at 0 K. Velocity Verlet moves them on VASP's forces, with no thermostat and a time step that keeps each move under about 0.1 Å. As bonds stretch, the electrons are solved again from spin-polarised starts, and a lower state is taken. A trial near the threshold then goes back to about where that state became the lower. The energy that it still gains is added to the outward motion of the kicked atoms and their ligands. A trial ends once the leading atom has turned back, or has come clear, with whatever it carries, by 2.5 Å more than the covalent radii's sum and at least 4 Å, or by 0.8 Å less once it's over the whole slab and pulled by under 0.2 eV/Å. One that does neither in 1.6 ps or 700 steps, or that nears the slab's next image, counts as not leaving. One that is clear counts as leaving if it has energy to spare. That is its kinetic energy along the normal, less the binding that remains and the numerical drift of the total energy, of which a hot molecule, or one with atoms that weren't kicked, is charged only its rise's share. The binding comes from the slab and the fragment calculated apart, each neutral and as it stands. Kicks are tried until one that takes it off and one that doesn't lie within 6%. That assumes that a stronger kick never does less, which can fail where the atom runs into others or can take them with it. Where that seemed likely, a weaker kick was tried too.", "limits": "This is one site and one direction, and counts only the first flight. What leaves is taken to be neutral, and the electrons stay in their lowest state that was found. Their total spin is free to change, which a real flight may be too quick for, and would then cost more. There are no vibrations, which would spread the threshold, and no spin–orbit coupling, which would lower it for a heavy open-shell atom. It isn't the ion energy at which sputtering begins, since an ion passes on only part of its energy, and that has to be turned outwards.", "check_against_measurements": "Three thresholds in r²SCAN were checked against electron-beam damage. A threshold's largest part is the energy to free an atom, which was checked by 24 elements' cohesive energies, without zero-point or spin–orbit terms. In r²SCAN those are a mean of 0.36 eV (6%) off, and the differences between elements 0.51 eV (25%), of which 94% have the right sign. The three thresholds meet the marks that were set beforehand, and those differences miss theirs, of 20%. Neither check has a surface of this sort, so it's unchecked.", "slab": "Hf₂₈BrH₁₃O₆₂, over 119 Å². The slab was cut from a glass that the learned potential PET-MAD-S 1.6 quenched from the melt, and that r²SCAN+rVV10 relaxed to zero stress. Its lower part is held, and carries three split water molecules. That potential placed the water, and annealed the slab, and r²SCAN+rVV10 then chose among several forms. Of the surface before its modification: This is one patch of 1.2 nm² of one glass, whose sites differ from each other and from other patches'. The modified layer is the lowest, in r²SCAN+rVV10 in our DFT code, of those that learned potentials proposed after 4,687 trial structures. A plasma leaves a layer that is less ordered, and often thicker. Its lattice is r²SCAN+rVV10's, from our DFT code. Its free atoms were relaxed in r²SCAN in VASP, to a largest force of 0.04 eV/Å.", "threshold_in_r²SCAN": {"eV": 9.42, "between_eV": [9.281, 9.791], "found": "where the spare energy vanishes, by interpolation", "the_Hf_leaves_just_above_it_as": "HfBr(OH)₃"}, "the_kicked_atoms": {"about": "In r²SCAN, before the kick. Bonds are judged by distance, up to 1.25 times the covalent radii's sum, but none is counted between a compound's cations, and only one for an H on a non-metal. Bader's charges scatter by about 0.1 e between like atoms.", "kicked_mass_Da": 258.4, "depth_of_the_Hf_under_the_highest_atom_Å": 2.37, "bonds_to_the_rest_Å": {"Hf–O": [2.04, 2.06, 2.15, 2.19, 2.2, 2.27]}, "bonds_within_the_group_Å": {"Hf–Br": [2.69]}, "in_the_way": "Going straight, a kicked Hf would pass 2.15 Å from H 103. They're 2.73 Å apart at rest, and their covalent radii sum to 2.06.", "Bader_charges_e": {"the_kicked_Hf": 2.6, "the_whole_group": 1.9, "mean_of_the_atoms_that_hold_it": {"O": -1.32}}, "the_slab's_gap_on_these_k_points_eV": 4.31}, "frozen_removal_energy": {"about": "The energy to take the kicked atoms far away with every atom frozen, theirs and the slab's, as single points on the r²SCAN structure. The slab and the free atoms are each neutral, and each the lowest that a few starting spins led to. The other methods start from r²SCAN's electronic states, and only rVV10 has long-range dispersion. Nothing relaxes, so it's more than a desorption energy.", "eV": {"r²SCAN": 20.94, "r²SCAN+rVV10": 21.3, "PBEsol": 20.78, "RPBE": 18.43, "HSE06": 20.99}, "the_methods": "agree that it costs energy", "spread_eV": 2.88, "spread_%_of_r²SCAN's": 13.7, "moments_in_r²SCAN_μB": {"free HfBr": 1, "the slab that is left": 3.0}}, "trials_in_r²SCAN": [{"kick_eV": 8.339, "outcome": "the Hf turned back", "after_fs": 313, "steps_calculated": 211, "highest_rise_of_the_group's_centre_Å": 2.53, "drift_of_the_total_energy_%_of_the_kick": 5.1}, {"kick_eV": 9.281, "outcome": "HfBr(OH)₃ comes clear, but would fall back", "after_fs": 818, "steps_calculated": 564, "highest_rise_of_the_group's_centre_Å": 4.49, "binding_that_remains_eV": 0.06, "spare_eV": -0.08, "drift_of_the_total_energy_%_of_the_kick": 12.9}, {"kick_eV": 9.791, "outcome": "HfBr(OH)₃ leaves", "after_fs": 746, "steps_calculated": 512, "highest_rise_of_the_group's_centre_Å": 5.95, "binding_that_remains_eV": 0.07, "spare_eV": 0.21, "drift_of_the_total_energy_%_of_the_kick": 9.4}, {"kick_eV": 10.33, "outcome": "HfBr(OH)₃ leaves", "after_fs": 404, "steps_calculated": 276, "highest_rise_of_the_group's_centre_Å": 4.66, "binding_that_remains_eV": 0.07, "spare_eV": 0.8, "drift_of_the_total_energy_%_of_the_kick": 5.7}, {"kick_eV": 11.5, "outcome": "HfBr(OH)₃ leaves", "after_fs": 402, "steps_calculated": 284, "highest_rise_of_the_group's_centre_Å": 5.37, "binding_that_remains_eV": 0.02, "spare_eV": 1.38, "drift_of_the_total_energy_%_of_the_kick": 6.2}, {"kick_eV": 14.97, "outcome": "HfBr(OH)₄ comes clear, but would fall back", "after_fs": 303, "steps_calculated": 209, "highest_rise_of_the_group's_centre_Å": 5.58, "kinetic_energy_along_the_normal_eV": 2.78, "binding_that_remains_eV": 2.77, "spare_eV": -0.18, "drift_of_the_total_energy_%_of_the_kick": 4.3}, {"kick_eV": 15.79, "outcome": "HfBr(OH)₄ leaves", "after_fs": 300, "steps_calculated": 212, "highest_rise_of_the_group's_centre_Å": 5.87, "kinetic_energy_along_the_normal_eV": 3.5, "binding_that_remains_eV": 2.61, "spare_eV": 0.7, "drift_of_the_total_energy_%_of_the_kick": 3.7}, {"kick_eV": 15.88, "outcome": "HfBr(OH)₄ leaves", "after_fs": 300, "steps_calculated": 210, "highest_rise_of_the_group's_centre_Å": 5.89, "kinetic_energy_along_the_normal_eV": 3.58, "binding_that_remains_eV": 2.69, "spare_eV": 0.69, "drift_of_the_total_energy_%_of_the_kick": 4.0}, {"kick_eV": 17.77, "outcome": "HfBr(OH)₄ leaves", "after_fs": 208, "steps_calculated": 157, "highest_rise_of_the_group's_centre_Å": 4.86, "kinetic_energy_along_the_normal_eV": 5.9, "binding_that_remains_eV": 2.52, "spare_eV": 3.18, "drift_of_the_total_energy_%_of_the_kick": 3.2}, {"kick_eV": 29.61, "outcome": "HfBr(OH)₄ leaves", "after_fs": 155, "steps_calculated": 124, "highest_rise_of_the_group's_centre_Å": 5.34, "kinetic_energy_along_the_normal_eV": 16.53, "binding_that_remains_eV": 2.66, "spare_eV": 13.58, "drift_of_the_total_energy_%_of_the_kick": 2.0}], "the_slowest_flight_that_left": {"about": "In r²SCAN, after the kick of 9.791 eV. The rise, the kinetic energy and the pull are along the normal, for the centre of mass of the kicked atoms with any ligands that hung on them, less any that have broken away. Their moment is that within the PAW spheres, which hold only part of it.", "columns": ["fs", "rise_Å", "kinetic_energy_eV", "the_cell's_potential_energy_eV", "pull_back_eV_per_Å", "moment_μB"], "rows": [[19.3, 0.5, 8.0, 1.35, 5.31, 0.0], [41.8, 1.0, 5.52, 2.89, 4.05, 0.0], [68.8, 1.52, 4.59, 4.4, 0.69, 0.0], [97.3, 2.01, 2.94, 5.74, 5.48, 0.0], [140.8, 2.5, 0.97, 6.72, 4.08, 0.0], [220.39, 3.0, 0.47, 7.19, -0.95, 0.0], [292.39, 3.51, 0.78, 7.01, 0.79, 0.0], [362.89, 4.01, 0.42, 7.37, 1.22, 0.0], [469.48, 4.5, 0.55, 7.49, 0.08, 0.0], [544.17, 5.0, 0.45, 7.32, 3.1, 0.0], [654.81, 5.5, 7.44, -0.95, 0.0]], "hardest_pull_eV_per_Å": 5.48, "at_a_rise_of_Å": 2.01, "as_HfBr(OH)₃_comes_clear": {"angle_from_the_normal_deg": 44, "kinetic_energy_of_its_sideways_motion_eV": 0.37, "kinetic_energy_of_its_rotation_and_vibration_eV": 0.72, "kinetic_energy_of_the_slab_eV": 1.51, "largest_move_of_an_atom_of_the_slab_Å": 2.12}}, "tests_of_the_method": {"The frozen removal energy in r²SCAN on a shifted 2×2 mesh": {"eV": 20.94, "difference_eV": 0.0, "difference_%": 0.0}}, "structure": {"about": "In Å, with atoms counted from 0.", "cell": [[11.045, 0.0, 0.0], [-0.301, 10.819, 0.0], [0.0, 0.0, 27.1]], "symbols": ["O", "O", "O", "Hf", "Hf", "O", "O", "O", "Hf", "O", "Hf", "Hf", "O", "O", "O", "O", "O", "Hf", "O", "Hf", "Hf", "O", "O", "O", "O", "O", "O", "Hf", "O", "O", "Hf", "O", "Hf", "Hf", "O", "Hf", "O", "O", "O", "Hf", "O", "H", "H", "O", "H", "H", "O", "H", "H", "O", "Hf", "O", "O", "O", "O", "O", "Hf", "Hf", "O", "O", "Hf", "O", "O", "Hf", "O", "O", "O", "O", "Hf", "O", "Hf", "O", "Hf", "O", "O", "O", "O", "Hf", "O", "Hf", "O", "Hf", "Hf", "O", "O", "O", "O", "Hf", "O", "O", "O", "O", "Hf", "O", "O", "O", "H", "H", "H", "H", "H", "Br", "H", "H"], "positions": [[4.261, 1.958, 4.916], [9.528, 8.735, 4.066], [10.165, 4.413, 4.75], [1.026, 4.792, 4.981], [-0.088, 9.996, 4.558], [4.146, 7.474, 2.655], [6.901, 8.256, 4.61], [1.971, 3.436, 3.627], [3.057, 7.979, 4.209], [5.046, 4.194, 6.951], [2.333, 1.742, 4.914], [5.618, 2.347, 6.356], [9.872, 0.572, 5.287], [7.57, 2.533, 5.751], [1.544, 9.102, 3.87], [0.983, 5.385, 6.872], [2.018, 6.307, 4.3], [8.725, 8.243, 5.782], [9.403, 6.454, 6.39], [8.717, 4.309, 6.109], [5.617, 9.168, 6.042], [10.53, 9.066, 6.431], [4.279, 2.08, 8.061], [5.564, 0.263, 6.567], [1.72, 0.124, 5.932], [3.958, 7.954, 6.117], [6.887, 7.56, 6.973], [8.797, 1.012, 6.78], [7.66, 9.826, 6.836], [9.74, 2.813, 7.216], [-0.152, 6.857, 7.828], [7.726, 4.499, 7.956], [0.732, 10.249, 7.7], [0.517, 3.438, 7.92], [1.548, 3.061, 6.13], [6.206, 5.764, 7.69], [1.466, 8.172, 7.661], [6.846, 1.814, 8.203], [5.192, 9.052, 8.168], [3.387, 7.977, 8.179], [6.962, 5.309, 5.578], [6.879, 6.044, 4.958], [6.892, 8.544, 3.691], [1.034, 0.885, 3.479], [0.503, 1.544, 3.021], [2.618, 3.776, 3.006], [4.565, 9.685, 4.312], [4.377, 10.627, 4.22], [3.936, 6.808, 2.0], [4.181, 6.116, 8.325], [4.028, 4.006, 8.751], [9.411, 8.09, 8.776], [9.951, 0.167, 8.257], [10.31, 5.038, 8.595], [5.761, 4.236, 9.618], [2.795, 10.17, 8.546], [5.156, 0.3, 8.628], [7.382, 8.694, 8.739], [0.964, 1.474, 8.33], [3.891, 2.858, 11.343], [7.47, 3.123, 9.615], [-0.069, 3.149, 10.225], [0.394, 6.868, 9.907], [4.167, 4.62, 12.742], [6.75, 6.881, 9.46], [0.452, 9.906, 9.72], [4.408, 0.193, 10.511], [6.677, 10.448, 9.487], [10.783, 1.061, 9.977], [8.28, 4.693, 10.794], [10.222, 5.15, 10.572], [8.854, 1.723, 10.245], [2.25, 10.093, 10.743], [2.099, 3.836, 9.152], [6.562, 1.856, 11.083], [7.958, 8.761, 10.804], [3.013, 8.102, 10.23], [10.158, 8.593, 10.731], [5.86, 5.341, 11.854], [7.427, 6.698, 11.371], [5.052, 2.791, 13.575], [7.916, 0.128, 11.123], [4.947, 1.307, 12.095], [1.57, 1.222, 11.048], [9.627, 10.516, 11.364], [6.248, 10.685, 12.678], [0.753, 5.053, 11.789], [1.852, 3.315, 11.153], [9.461, 6.836, 11.585], [3.2, 5.172, 11.004], [3.125, 10.667, 12.682], [0.996, 8.602, 11.838], [1.926, 6.803, 11.363], [2.991, 6.423, 13.134], [2.337, 3.594, 13.231], [6.71, 7.709, 12.926], [5.79, 4.89, 10.928], [6.184, 9.753, 12.979], [6.223, 7.25, 13.629], [3.131, 6.87, 13.978], [2.561, 10.668, 13.465], [5.1, 5.488, 15.116], [1.674, 4.153, 13.66], [5.489, 2.928, 14.424]], "held_atoms": [0, 1, 2, 3, 4, 5, 6, 7, 8, 9, 10, 11, 12, 13, 14, 15, 16, 17, 18, 19, 20, 21, 22, 23, 24, 25, 26, 27, 28, 29, 30, 31, 32, 33, 34, 35, 36, 37, 38, 39, 40, 41, 42, 43, 44, 45, 46, 47, 48], "kicked_atoms": [63, 101], "direction_of_the_kick": [0, 0, 1], "moves_of_over_0.2_Å_by_the_end_of_the_trial_at_9.791_eV": {"O 59": [-0.44, -0.2, 0.71], "Hf 63": [-1.3, -1.77, 6.53], "Hf 70": [0.15, -0.11, 0.14], "O 73": [0.05, -0.34, -0.09], "O 74": [-0.01, 0.09, 0.23], "O 78": [-1.77, -2.47, 8.91], "Hf 79": [0.2, -0.15, -0.26], "O 80": [0.29, -1.2, 0.74], "Hf 82": [-0.13, -0.01, 0.29], "O 85": [-0.12, -0.18, 0.0], "O 89": [-0.14, -0.03, -0.5], "Hf 92": [0.11, 0.04, -0.25], "O 93": [-0.83, -1.75, 5.93], "O 94": [1.47, -0.99, 4.44], "O 95": [-0.12, -1.56, -0.26], "H 96": [-0.84, -2.42, 9.69], "H 97": [-0.59, 0.04, 0.07], "H 98": [0.13, -1.67, -0.22], "H 99": [-1.52, -1.73, 4.45], "H 100": [-0.31, -0.42, -0.18], "Br 101": [-4.54, -3.91, 4.66], "H 102": [2.32, -1.09, 3.19], "H 103": [-0.12, -2.05, 0.53]}}, "run_times": ["r²SCAN relaxation in VASP (104 atoms): 839 s on 32 vCPUs (AMD EPYC).", "single point in VASP (r²SCAN), 13 runs (94 to 104 atoms): 192 to 1,384 s each on 32 vCPUs (AMD EPYC, Intel Xeon).", "single points of a free atom or molecule in VASP, in several spin states (r²SCAN), 10 runs (2 to 10 atoms): 100 to 809 s each on 16 vCPUs (AMD EPYC, Intel Xeon).", "a leg of a r²SCAN trajectory in VASP, 28 runs (104 atoms): 359 to 4,804 s each on 32 vCPUs (AMD EPYC, Intel Xeon).", "single points in VASP (r²SCAN, r²SCAN+rVV10, PBEsol, RPBE), 2 runs (102 to 104 atoms): 175 to 508 s each on 32 vCPUs (AMD EPYC).", "single points of a free atom or molecule in VASP, in several spin states (r²SCAN, r²SCAN+rVV10, PBEsol, RPBE) (2 atoms): 194 s on 16 vCPUs (AMD EPYC).", "r²SCAN single point in VASP, with Bader's charges by critic2 (104 atoms): 131 s on 32 vCPUs (AMD EPYC).", "single points in VASP (r²SCAN, HSE06), 2 runs (102 to 104 atoms): 784 to 1,999 s each on 32 vCPUs (AMD EPYC).", "single points of a free atom or molecule in VASP, in several spin states (r²SCAN, HSE06) (2 atoms): 157 s on 16 vCPUs (AMD EPYC)."]}